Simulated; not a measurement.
{"formula": "BaGd2PtO5", "space_group": "P4/mbm", "property": "electronic permittivity and Born charges", "method": {"name": "HSE06 perturbation theory, with the ions held, on the structure from r²SCAN, in its magnetic order", "program": "dft", "known_error": "In our tests of HSE06 on 15 magnetic insulators, beside four in which it gave no value or didn't finish, the electronic permittivity was typically 6% from the measured one, and no crystal's mean error was much over 10%, except in two compounds of Eu, whose values were 20 and 51% too high."}, "notes": ["The indices and the reflectance, at normal incidence, hold well below the gap and above the vibrations, and the polarisability is by Clausius and Mossotti's relation. A single permittivity is a mean over directions, and the single index and the reflectance follow from the mean electronic permittivity. The principal indices are listed lowest first, and the birefringence is their spread.", "Tensors have x along a and y in the plane of a and b, and a Born tensor is that of the atom at its site's listed position, with a row for each direction of the field. An element's sites are numbered in the structure's order.", "The structure's stability wasn't tested in HSE06.", "The values leave out spin–orbit coupling.", "The remaining notes are on the crystal's structure and ground state.", "The gap in r²SCAN is typically 20 to 30% too narrow, by our tests.", "With spin–orbit coupling a gap in r²SCAN is usually too narrow, so it needn't be nearer the real one than the gap without.", "r²SCAN can choose the wrong magnetic order, or give one to a crystal that really has none."], "values": {"electronic_permittivity": 4.82, "refractive_index": 2.2, "principal_refractive_indices": [2.172, 2.172, 2.243], "birefringence": 0.071, "reflectance_below_the_gap": 0.14, "electronic_polarisability_Å3_per_formula_unit": 17.3, "electronic_permittivity_tensor": [[4.72, 0, 0], [0, 4.72, 0], [0, 0, 5.03]], "born_charges_e": [{"site": "Ba", "mean": 2.9, "tensor": [[3.0, -0.05, 0], [0.05, 3.0, 0], [0, 0, 2.71]]}, {"site": "Gd", "mean": 4.24, "tensor": [[4.27, 0.48, 0], [0.48, 4.27, 0], [0, 0, 4.19]]}, {"site": "Pt", "mean": 0.91, "tensor": [[0.09, -1.27, 0], [-1.27, 0.09, 0], [0, 0, 2.56]]}, {"site": "O1", "mean": -2.69, "tensor": [[-2.96, 0.31, 0], [-0.31, -2.96, 0], [0, 0, -2.15]]}, {"site": "O2", "mean": -2.4, "tensor": [[-2.16, -0.43, 0.5], [-0.43, -2.16, 0.5], [0.67, 0.67, -2.87]]}]}, "structure": {"cell": {"a": 6.627, "c": 5.905}, "sites": [["Ba", "2a", 0, 0, 0], ["Gd", "4h", 0.1743, 0.6743, 0.5], ["Pt", "2d", 0, 0.5, 0], ["O", "2b", 0, 0, 0.5], ["O", "8k", 0.3598, 0.8598, 0.2574]], "relaxed_in": "r²SCAN", "starting_structure": "a measured one from the Crystallography Open Database"}, "ground_state": {"method": "r²SCAN", "program": "dft", "energy_above_hull_meV_per_atom": 0, "magnetic_order": "antiferromagnetic"}, "run_times": {"this_property": ["HSE06 single point (18 atoms, 3×3×3 k-mesh, spin-polarised): 40 s on 16 vCPUs (AMD EPYC).", "HSE06 DFPT permittivity and Born charges with their ground state (18 atoms, 3×3×3 k-mesh, further k-points of its own for the field's response, spin-polarised): 5.8 min on 32 vCPUs (AMD EPYC).", "Together these used 3.3 vCPU-hours."]}}